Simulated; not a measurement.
{"property": "adsorption energy", "adsorbate": "AlMe2Cl", "adsorbate_name": "chlorodimethylaluminium", "adsorbate_formula": "C2H6AlCl", "surface": "bare W(110)", "series": ["Adsorption of the methylaluminium chlorides on bare W(110), changing the number of Cl", "Adsorption of compounds of Al on bare W(110), changing the ligands", "Adsorption of AlMe2Cl on the close-packed faces of bare metals, changing the metal", "Adsorption of AlMe2Cl on the metals, nitrides and oxides that meet in selective deposition, changing the surface"], "definition": "The energy of the slab with one adsorbate, less those of the relaxed clean slab and the free adsorbate, so that a negative one means binding. It has no zero-point, thermal or spin–orbit term.", "method": "Plane-wave PAW DFT, with a dipole correction and Gaussian smearing of 0.2 eV, extrapolated to none. r²SCAN+rVV10 relaxed the slabs at a cutoff of 570 eV with a Γ-centred 3×3 mesh. rev-vdW-DF2 and vdW-DF2 each relaxed the lowest structure and its references again, with no search of its own (so a looser form may be lower in it) and with the slab scaled to its own lattice, at 510 eV (570 for vdW-DF2). The free adsorbate is in a box, at Γ with 0.01 eV of smearing, relaxed from a conformer that the learned potential OrbMol chose. The DFT code's cutoffs are the middle of a smooth edge, and its single points have its search for lower electronic states. The slab's runs have no spin.", "slab": "The slab was cut from the bulk crystal, with 4 atomic layers. The lowest 2 are held at the bulk's places. Its cell has 64 W, and one adsorbate on one side, which is 0.88 per nm².", "search": "The learned potential PET-MAD with D3 and another learned potential proposed poses from 240 starts and 72 further moves. DFT took a few steps in 21 trials, and went on to relax 10. The search was for the whole molecule, and didn't look for its reactions, whose products may lie much lower. Whichever whole structure was lowest was relaxed further, with a tolerance of 0.005 eV/Å, and 1 that then reacted was dropped, with any similar ones. Starts were put in contact, so a barrier may lie between the gas and a structure here.", "known_errors": "Against 16 measured energies of NH₃ and small organic molecules on Cu, Ag, Au and Pt, r²SCAN+rVV10 failed our check. It missed them by 0.22 eV on average (31% of their mean), always binding too strongly, and changes between like cases by 0.22 eV (42%). The other methods' errors in the energies were 11% in rev-vdW-DF2, 34% in vdW-DF2 and 55% in RPBE (4 cases). None of those adsorbates had Al or Cl. Against the RPA on its own structures, on Cu, Ru, Mo and TiN, r²SCAN+rVV10 bound molecules more strongly by 0.42 eV on average (44%, in 38 cases), and atoms and radicals by 0.45 eV (12%, in 17). rev-vdW-DF2 did so by 21% and 13%. In 70 random cases, two searches that were at least as thorough as this one differed by over 0.05 eV in five (by up to 1.2 eV, or about 50%), and in a sixth only one of them found a minimum with the molecule whole. So a lower structure is missed in a few per cent or more. In 25 cases, 1.3 to 2 times the area moved the energy by 0.02 eV on average (1%), and 0.19 at most. On ten metallic faces two more held layers moved CO's and O's energies by 0.06 eV on average (2%), and by 0.13 at most.", "notes": ["The energies count from a single molecule, but its vapour can be largely dimers or larger clusters, from which it would bind less strongly."], "adsorption_energy_eV": {"r²SCAN+rVV10": -2.34, "rev-vdW-DF2": -2.06, "vdW-DF2": -1.13}, "agreement": "The 3 functionals agree on the sign. They span 1.21 eV, or 52% of r²SCAN+rVV10's value.", "the_same_from_half_of_[AlMe2Cl]2_eV": {"r²SCAN+rVV10": -1.62, "rev-vdW-DF2": -1.42, "vdW-DF2": -0.6}, "lower_product_from_another_start": {"about": "So in r²SCAN+rVV10 the whole adsorbate is at best metastable. The barrier to this wasn't calculated and may be high, and other products may lie lower.", "binding": "It is split into C2H6Al (bonded to the surface's W) and Cl (bonded to the surface's W). Within the adsorbate 1 Al–Cl bond opened.", "energy_from_the_same_zero_eV": {"r²SCAN+rVV10": -2.8, "rev-vdW-DF2": -2.43, "vdW-DF2": -1.29}}, "log10_of_the_desorption_rate_per_s": {"about": "Only an estimate, which takes the binding energy for the barrier. Its prefactor of 1e16 per second is assumed, and could be off by two or three powers of ten. Each 0.1 eV of error in the energy is about another, and r²SCAN+rVV10 mostly binds too strongly, so the true rate is probably higher, and may lie outside the range. A reaction may come first.", "150 °C": {"r²SCAN+rVV10": -12, "range_over_the_functionals": [-12, 3]}, "300 °C": {"r²SCAN+rVV10": -5, "range_over_the_functionals": [-5, 6]}}, "in_r²SCAN+rVV10": {"geometry": {"about": "A bond here is a distance within 0.4 Å of the sum of two covalent radii, or 0.3 Å with H.", "binding": "Its Al is bonded to 2 W of the surface; its Cl is bonded to 2 W of the surface; 1 of its C is bonded to 1 W of the surface.", "bonds_to_the_surface": {"adsorbate Al (which had bonds to 2 C and 1 Cl) to surface W": {"ang": [2.64, 2.77], "bond_index_ICOBI": [0.46, 0.28]}, "adsorbate Cl (which had bonds to 1 Al) to surface W": {"ang": [2.55, 2.66], "bond_index_ICOBI": [0.32, 0.26]}, "adsorbate C (which had bonds to 1 Al and 3 H) to surface W": {"ang": [2.47], "bond_index_ICOBI": [0.29]}}, "height_of_its_lowest_Cl_over_the_outermost_W_ang": 2.24, "its_most_changed_bonds_free_and_adsorbed_ang": {"Al–Cl": [[2.112, 2.489]], "Al–C": [[1.937, 2.045], [1.937, 1.954]], "C–H": [[1.093, 1.113], [1.091, 1.095], [1.091, 1.094], [1.094, 1.092]]}, "angles_free_and_adsorbed_deg": {"at its bonded Al": [[116.4, 116.5, 127.1], [99.5, 106.7, 107.9]]}, "largest_move_in_the_slab_but_for_H_ang": {"W": 0.18}, "shortest_distance_to_its_periodic_images_ang": 6.39}, "parts_of_the_energy_eV": {"straining_the_slab": 0.3, "straining_the_adsorbate": 1.8, "between_its_periodic_images_without_the_slab": -0.02, "joining_the_two_in_those_shapes": -4.42}, "rVV10's_term_within_the_whole_eV": -0.54, "bader_charges_e": {"net_on_the_adsorbate's_atoms": -0.02, "at_its_closest_bonds_before_and_after": {"adsorbate Al (which had bonds to 2 C and 1 Cl)": [2.36, 2.17], "adsorbate Cl (which had bonds to 1 Al)": [-0.85, -0.74], "adsorbate C (which had bonds to 1 Al and 3 H)": [-0.77, -0.78], "surface W": [-0.06, -0.6]}}, "dipole_of_the_free_adsorbate_debye": 2.09, "work_function_clean_and_covered_eV": [4.99, 4.56], "d_band_centre_of_the_clean_site_from_the_fermi_level_eV": {"W": 0.0}, "other_relaxed_structures": [{"binding": "Its Cl is bonded to 1 W of the surface; its Al is bonded to 3 W of the surface; 1 of its C is bonded to 1 W of the surface; 1 of its H is bonded to 1 W of the surface.", "closest_bonds": ["adsorbate Cl (which had bonds to 1 Al) to surface W, 2.53 Å", "adsorbate Al (which had bonds to 2 C and 1 Cl) to surface W, 2.75 Å"], "energy_from_the_same_zero_eV": -2.33}, {"binding": "Its Al is bonded to 3 W of the surface; its Cl is bonded to 1 W of the surface; 2 of its C are each bonded to 1 W of the surface.", "closest_bonds": ["adsorbate Al (which had bonds to 2 C and 1 Cl) to surface W, 2.68 Å", "adsorbate Al (which had bonds to 2 C and 1 Cl) to surface W, 2.71 Å"], "energy_from_the_same_zero_eV": -2.3}], "structure": {"about": "In Å, from the slab's nearest atom, with z along the outward normal.", "cell_ang": [[10.951, 0.0, 0.0], [-3.65, 10.325, 0.0], [0.0, 0.0, 28.0]], "adsorbate": ["Al -1.72 0.31 2.16", "C 0.29 0.05 2.45", "H 0.55 0.95 3.01", "H 1.21 -0.18 1.87", "H 0.20 -0.81 3.13", "C -2.63 -0.11 3.84", "H -2.61 -1.19 4.00", "H -3.67 0.21 3.81", "H -2.14 0.37 4.69", "Cl -2.12 2.76 2.07"], "nearest_atoms_of_the_slab": ["W 0.00 0.00 0.00", "W -0.86 2.59 -0.14", "W 2.78 0.01 -0.20", "W -2.76 -0.06 -0.24", "W -3.64 2.60 -0.11", "W 0.92 -2.59 -0.19", "W -1.81 5.20 -0.20", "W 1.85 2.60 -0.19", "W -1.80 -2.59 -0.17", "W 3.67 -2.57 -0.17"]}}, "as_the_other_functionals_relaxed_it": {"rev-vdW-DF2": {"lattice_longer_by_percent": 0.3, "bond_from_its_Al_to_W_ang": 2.65}, "vdW-DF2": {"lattice_longer_by_percent": 2.7, "binding": "Its Cl is bonded to 2 W of the surface; its Al is bonded to 2 W of the surface.", "bond_from_its_Cl_to_W_ang": 2.65}}, "orbital_levels_from_the_vacuum_eV": {"about": "An empty level within 1.2 eV of the vacuum is left out.", "r²SCAN+rVV10": {"free_adsorbate": {"highest_filled": -6.88}}}, "runs_below": "They are those on the slab with its adsorbate, and any that ran out of memory. The references' had like inputs, and are left out with their warnings. The first steps were stopped after six on purpose, which the DFT code can call a failure.", "run_times": ["relaxations with a learned potential, and not DFT, 2 runs (74 atoms): 2 to 14 s each on one shared H100.", "anneals by molecular dynamics, and relaxations with a learned potential, and not DFT (74 atoms): 11 s on one shared H100.", "search for poses with the learned potential PET-MAD-S 1.6.0 and D3 (74 atoms): 908 s on 16 vCPUs (AMD EPYC).", "r²SCAN+rVV10 first steps from several poses in the DFT code, 6 runs (74 atoms): 821 to 1,760 s each on 8 vCPUs (AMD EPYC).", "r²SCAN+rVV10 relaxation, 12 runs (74 atoms): 284 to 5,548 s each on 8 vCPUs (AMD EPYC, AMD EPYC 9755).", "run in the DFT code that needed more memory, 4 runs: 62 to 854 s each on 8 vCPUs (AMD EPYC, AMD EPYC 9755).", "r²SCAN+rVV10 single point, 2 runs (74 atoms): 285 to 836 s each on 16 vCPUs (AMD EPYC, AMD EPYC 9755).", "r²SCAN+rVV10 single point, 4 runs (74 atoms): 297 to 680 s each on 8 vCPUs (AMD EPYC, AMD EPYC 9755).", "rev-vdW-DF2 relaxation, 2 runs (74 atoms): 628 to 950 s each on 8 vCPUs (AMD EPYC, AMD EPYC 9755).", "rev-vdW-DF2 single point, 2 runs (74 atoms): 110 to 231 s each on 8 vCPUs (AMD EPYC, AMD EPYC 9755).", "vdW-DF2 relaxation, 2 runs (74 atoms): 902 to 2,893 s each on 8 vCPUs (AMD EPYC, AMD EPYC 9755).", "vdW-DF2 single point, 2 runs (74 atoms): 86 to 189 s each on 16 vCPUs (AMD EPYC, AMD EPYC 9755)."]}